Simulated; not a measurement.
{"formula": "Nb12Zn3Sn", "space_group": "Pmmm", "property": "orbital make-up of the electronic states", "method": {"name": "r²SCAN, with Löwdin's projections of the states", "program": "our DFT code", "known_error": "In our tests on 61 crystals, our DFT code and VASP agreed within 0.05 eV on a centre and 1 point on a share nine times in ten, but another choice of orbitals often changes a share by 10 to 60% of itself, and typically moves a centre by 0.1 eV, or by 0.3 for an early metal's d and 0.7 for a metal's p."}, "notes": ["Our DFT code projects the states on free atoms' orbitals, made orthogonal by Löwdin's method, and our own script averages over energy, so counts and shares are approximate.", "A shell's centre is the mean energy of the middle 80% of its filled states, over all its element's atoms, and its marks are the means around their 10% and 90% points. Its count includes its share of the bonds, so a formally empty shell has one too.", "In our tests against measurement (in arXiv:1505.05245 and arXiv:2007.11150), r²SCAN put the d states of Zn and Cd 1.6 to 3.2 eV too high.", "Energies are from the Fermi level, and states are counted down to −17 eV. A shell may have gaps between its marks, so its centre is a mean and needn't be a level. Weight in a distant band can pull a mark far out, and the centre too.", "Densities of states are of both spins, and are converged to about 5%, except beside narrow peaks and in dips. Those at the Fermi level are averaged over about 0.1 eV, so beside a steep edge they take in its tail.", "The rest of the states lies in shells that aren't named, such as most elements' outer s, or in no orbital, as between the atoms. Most metals' empty p shells aren't projected on, so their neighbours' counts and shares take in part of that weight.", "These states are calculated without spin–orbit coupling, which would split Sn 5p."], "values": {"filled_shells": {"Nb 4d": {"electrons_per_atom": 4.4, "centre_eV": -1.87, "lower_mark_eV": -4.1, "upper_mark_eV": -0.3}, "Zn 3d": {"electrons_per_atom": 9.9, "centre_eV": -7.07, "lower_mark_eV": -7.2, "upper_mark_eV": -7.0}, "Sn 5s": {"electrons_per_atom": 1.2, "centre_eV": -8.54, "lower_mark_eV": -9.0, "upper_mark_eV": -5.2}, "Sn 5p": {"electrons_per_atom": 2.8, "centre_eV": -3.37, "lower_mark_eV": -4.6, "upper_mark_eV": -1.1}}, "states_at_the_fermi_level_per_eV_per_atom": 1.06, "mean_states_per_eV_per_atom_in_ranges_from_the_fermi_level": {"−1.5 to 0 eV": 0.96, "−0.3 to 0 eV": 1.16, "0 to 0.3 eV": 1.3, "0 to 1.5 eV": 0.65}, "shares_at_the_fermi_level_percent": {"Nb 4d": 86, "Sn 5p": 2, "Zn 3d": 1, "the rest": 11}, "states_at_the_fermi_level_per_eV_per_atom_of_its_element": {"Nb 4d": 1.21, "Zn 3d": 0.038, "Sn 5s": 0.029, "Sn 5p": 0.33}}, "structure": {"cell": {"a": 5.189, "b": 5.19, "c": 10.385}, "sites": [["Nb", "2m", 0, 0.2548, 0], ["Nb", "2n", 0, 0.2397, 0.5], ["Nb", "2s", 0.5, 0, 0.1211], ["Nb", "2s", 0.5, 0, 0.3681], ["Nb", "4x", 0.2469, 0.5, 0.2437], ["Zn", "1f", 0.5, 0.5, 0], ["Zn", "2q", 0, 0, 0.2507], ["Sn", "1h", 0.5, 0.5, 0.5]], "relaxed_in": "r²SCAN", "starting_structure": "a calculated one from the Alexandria database"}, "ground_state": {"method": "r²SCAN", "program": "our DFT code", "energy_above_hull_meV_per_atom": 68, "magnetic_order": "none"}, "notes_on_the_results": {"notes": ["Within 1.5 eV of the Fermi level the density of states, per eV and atom and averaged over about 0.1 eV, is highest (1.37) at −0.30 eV. It stays above half of that from −0.62 to +0.47 eV. Within 1.5 eV of the Fermi level it is lowest (0.31) at +0.75 eV."]}, "run_times": {"this_property": ["Our DFT code, r²SCAN single point with density of states (16 atoms, 196 k-points, 1,183-point k-mesh for the density of states): 88 s on 16 vCPUs (Intel Xeon)."]}}